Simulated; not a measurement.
{"formula": "Tb6CoTe2", "space_group": "Pmc2_1", "property": "Bader charges", "method": {"name": "r²SCAN+rVV10, with Bader's analysis of the density", "program": "our DFT code", "known_error": "In our tests on ten compounds of lanthanides with 4f in the core, our DFT code's charge on the lanthanide was 0.03 to 0.08 e higher than VASP's, and no other element's differed by more."}, "notes": ["Sites are numbered by element in the order of the structure's list, and are given only where an element's atoms differ by 0.05 e or more.", "A Bader charge is not an oxidation state: in a salt it's usually smaller, and in an alloy it also counts how the atoms share the space.", "Our own script averages the atoms' charges, and gives any maximum of the density on a bond between two like atoms of a non-metal or metalloid to those atoms.", "Electrons between the atoms, as in an electride, count as an atom's unless the density has a maximum there.", "The values leave out spin–orbit coupling.", "The remaining notes are on the crystal's structure and ground state.", "Tb is calculated as trivalent, with its 4f electrons held in the core, so their moment and levels are left out. Its PAW file is pslibrary's, regenerated with an added f projector that was set by agreement with VASP.", "The ground state's values with spin–orbit coupling are our DFT code's without it, plus the changes that VASP finds in r²SCAN, since our DFT code can't add it with our PAW files that hold 4f electrons in the core.", "r²SCAN+rVV10 can give a metal moments that are too large, or that the real one lacks, and can choose the wrong order."], "values": {"mean_charges_e": {"Tb": 0.92, "Co": -2.18, "Te": -1.66}, "charges_of_unlike_sites_e": {"Tb1": 0.93, "Tb2": 0.96, "Tb3": 1.07, "Tb4": 0.89, "Tb5": 0.81, "Tb6": 0.84}, "mean_basin_volumes_Å3": {"Tb": 22.6, "Co": 27.2, "Te": 36.6}}, "structure": {"cell": {"a": 3.925, "b": 14.325, "c": 8.395}, "sites": [["Tb", "2a", 0, 0.0448, 0], ["Tb", "2a", 0, 0.2498, 0.3856], ["Tb", "2a", 0, 0.4451, 0.9805], ["Tb", "2b", 0.5, 0.1357, 0.6788], ["Tb", "2b", 0.5, 0.2459, 0.0251], ["Tb", "2b", 0.5, 0.3687, 0.6621], ["Co", "2a", 0, 0.2699, 0.8058], ["Te", "2b", 0.5, 0.0825, 0.2952], ["Te", "2b", 0.5, 0.4164, 0.2832]], "relaxed_in": "r²SCAN+rVV10", "starting_structure": "a calculated one from the Materials Project"}, "ground_state": {"method": "r²SCAN+rVV10", "program": "our DFT code", "energy_above_hull_meV_per_atom": 6, "magnetic_order_without_4f_moments": "antiferromagnetic"}, "notes_on_the_results": {"notes": ["The remaining notes are on the crystal's structure and ground state.", "The crystal's relaxation began in space group P-62m with 9 atoms in the primitive cell, and didn't keep that symmetry.", "Its lanthanide's own metal may have a lower magnetic order or stacking than we have counted, which could raise the energy above the hull slightly."]}, "run_times": {"this_property": ["Our DFT code, r²SCAN+rVV10 single point with Bader charges, with its SCF unconverged (36 atoms, 156 k-points, spin-polarised): 39 min on 16 vCPUs (AMD EPYC).", "Our DFT code, r²SCAN+rVV10 single point with Bader charges (36 atoms, 156 k-points, spin-polarised): 52 min on 32 vCPUs (AMD EPYC).", "Together these used 38 vCPU-hours."]}}